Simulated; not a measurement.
{"formula": "AgSbCl4", "space_group": "C2/c", "property": "refractive index and optical absorption", "method": {"name": "r²SCAN+rVV10 by independent particles, moved to HSE06's gap, without excitons, local fields, phonons or spin–orbit coupling", "program": "dft", "known_error": "In our tests on 54 crystals with direct gaps over 1.2 eV, it missed the refractive index measured below the gap by 3% on average, while Abbe numbers were about a quarter too high, and absorption near the edge was often only half the measured."}, "notes": ["Local fields would lower the index and the absorption most for light polarised perpendicular to its layers. In our tests on four layered semiconductors, that index less the one within the layers was 0.2 to 0.6 too high, so a large birefringence may be half the real one, and a small one many times too small or of the wrong sign. If p, d or f levels of Sb form a band edge, spin–orbit coupling mixes them, which can shrink the spread between polarisations.", "The onsets share the error of HSE06's gap. In our tests on 80 compounds of Cu or Ag, HSE06 missed the measured gap by 0.35 eV on average, and was usually too narrow.", "Coordinates of k are in the reciprocal axes of the conventional cell.", "The remaining notes are on the crystal's structure and ground state.", "r²SCAN+rVV10 puts Cu's and Ag's filled d levels too high, so such a compound's gap is typically 1 to 2 eV too narrow, and can close.", "With spin–orbit coupling a gap in r²SCAN+rVV10 is usually too narrow, so it needn't be nearer the real one than the gap without."], "caution": "Some of these results are doubtful; see the notes after them.", "structure": {"cell": {"a": 7.936, "b": 14.75, "c": 6.669, "beta": 126.6}, "sites": [["Ag", "4e", 0, 0.1607, 0.25], ["Sb", "4e", 0, 0.669, 0.25], ["Cl", "8f", 0.2233, 0.3142, 0.2472], ["Cl", "8f", 0.2403, 0.443, 0.7834]], "relaxed_in": "r²SCAN+rVV10", "starting_structure": "a calculated one from the Alexandria database"}, "values": {"refractive_index_at_long_wavelengths": 2.15, "electronic_permittivity": 4.6, "refractive_index_at_589_nm": 2.25, "refractive_index_at_589_nm_by_polarisation": {"along b": 2.09, "at 3° from a": 2.18, "nearly perpendicular to the ab plane": 2.47}, "birefringence_at_long_wavelengths": 0.279, "birefringence_at_589_nm": 0.378, "abbe_number": 13, "onset_of_direct_absorption_at_1_per_μm_eV": 3.65, "onset_above_band_gap_eV": 0.22, "onset_of_direct_absorption_at_10_per_μm_eV": 3.87, "direct_absorption_at_589_nm_per_μm": 0, "efficiency_of_an_ideal_solar_cell_0.5_μm_thick_by_direct_absorption_percent": 0.7}, "ground_state": {"method": "r²SCAN+rVV10", "program": "dft", "energy_above_hull_meV_per_atom": 43, "magnetic_order": "none"}, "notes_on_the_results": {"notes": ["Every transition is moved up by 0.69 eV, which makes the least direct gap 3.64 eV, as in HSE06. The band gap in HSE06 is 3.43 eV, and without phonons nothing is absorbed between the two.", "The transition across r²SCAN+rVV10's least direct gap, at the zone-boundary point k = (0, 1, 0), is allowed: its Kane energy 2|p|²/m is 1.29 eV, as a mean over polarisations. That is summed over the 2 transitions within about 0.03 eV of the lowest.", "Some polarisation reaches 1 per μm at 3.64 eV, and at 3.94 eV all of them do, a spread of 0.31 eV. The first polarisation lies at 16° from c and the last at 8° from a, 77° apart.", "Up to 11 eV, the mean ε₂, smoothed by 0.1 eV, has peaks of 6.6 at 4.1 eV, 5.3 at 5.0 eV, 4.4 at 6.5 eV and 3.6 at 9.1 eV.", "Spin–orbit coupling, which is left out, narrows the least direct gap by 0.15 eV, and may move the onsets by as much."]}, "run_times": {"this_property": ["HSE06 single point with band energies (12 atoms, 36 k-points, bands at 6 k-points): 20 s on 16 vCPUs (Intel Xeon).", "r²SCAN+rVV10 single point with independent-particle optics (12 atoms, 63 k-points, 119 bands, k·p interpolation between the k-points): 72 s on 4 vCPUs (Intel Xeon).", "r²SCAN+rVV10 single point with independent-particle optics (12 atoms, 63 k-points, 1 k-point for the optics, 25 empty bands): 38 s on 4 vCPUs (Intel Xeon).", "Together these used 13 vCPU-minutes."]}}